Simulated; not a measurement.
{"title": "Diffusion of W through hexagonal NbN, by Nb vacancies", "series": ["Guests in hexagonal NbN, on the Nb site", "W in conducting nitrides, on a metal's site"], "method": "Plane-wave PAW DFT in our DFT code, in a neutral periodic cell of the ideal crystal, of fixed size, at 0 K, with no zero-point energy or spin–orbit coupling. The learned potential PET-OMat-S 1.0 proposed starting structures, and gives none of the values. r²SCAN relaxed them with quicker settings: a 2×2×2 k-mesh, a smearing of 0.2 eV, coarser grids, larger cores for a host's late metals, and plane waves that fade out around 390 eV. r²SCAN's energies are single points at those structures, on a 6×6×6 mesh (interpolated from a coarser one) with that cutoff at 510 eV and a search for lower electronic and magnetic states, and are extrapolated from a smearing of 0.1 eV to none. PBEsol, RPBE and optB86b-vdW gave single points on the coarse mesh, with spin only where r²SCAN has moments and with those structures stretched to each one's own lattice, and take r²SCAN's correction for the mesh. ", "search": "The potential found 10 forms and tried 52 paths between them. r²SCAN then made 9 relaxations, screened the saddles that could matter by single points, and made 5 climbing-image elastic bands, from bent starts. No saddle's vibrations were calculated. The search allows one vacancy, within 5.2 Å of the guest, and at most one host atom on a wrong site, so it leaves out clusters of vacancies. This is diffusion through the perfect lattice, while in a real film grain boundaries are often much faster.", "definitions": "The migration barrier is the highest saddle of the lowest path found on which the guest can travel without end, over the defect's lowest form. The pair has to travel as a whole, so the vacancy must also get round the guest, or leave it and come back. A binding energy is positive where the two attract. The activation energies are the highest saddle over the lone guest on its site, with and without the cost of making the vacancy, and hold at low temperature while few guests are paired. But where a vacancy costs less than the binding energy, most guests on these sites are paired in equilibrium, so the one with equilibrium vacancies counts from the pair, and equals the migration barrier. Clusters aren't allowed for. A guest that prefers another sort of site has to pay that difference too. A removed host atom goes to a reservoir at either of two limits. Each is where the host meets that pure element (body-centred cubic Nb; N₂ gas) or, if that comes first, where the other element's vacancies cost nothing. Each method has its own limits, which are named as in r²SCAN. These are outer bounds, which ignore antisites, the host's other compounds and any that the guest would form. A relaxation volume is by how much the defect would swell the crystal at a fixed shape (which the bulk modulus also assumes), and directions are on the conventional cell's three axes.", "known_errors": "Against measurements, the main method's activation energies with equilibrium vacancies, taken at a pure element's chemical potential or midway between the two and not at these records' narrower limits, were 51% off on average (2.25 eV, and at worst 101% too high, for Mo in MoSi₂) for 10 cases in TiC, ZrC, NbC, NiAl, MoSi₂, TiSi₂, CoSi₂ and TiN, and 9 were too high. That misses our mark for the values. The other functionals erred alike. The cell's size and the search's limits explain a part. The rest, which wasn't tested, is probably that real samples are off stoichiometry, and diffuse by clusters of defects or along boundaries. So diffusion in a real film may be many decades faster. The barrier wasn't checked apart from the other terms. In tests, a final mesh 1.6 times as dense moved 9 barriers by 0.01 eV on average (0.4% of their size, and 0.03 eV at most), and 21 vacancies' formation energies by 0.03 eV on average (1.4% of their size, and 0.13 eV at most). Cells of twice the size moved 14 barriers by 0.09 eV on average (3.0% of their size, and 0.39 eV at most), and 12 vacancies' formation energies by 0.07 eV on average (2.3% of their size, and 0.29 eV at most). VASP in our DFT code's place moved 7 barriers by 0.01 eV on average (0.3% of their size, and 0.02 eV at most), and 4 vacancies' formation energies by 0.01 eV on average (0.3% of their size, and 0.02 eV at most). The search can miss a lower path or form. Of 53 routes that a test searched again, twice as hard and with other potentials, 4 ended with a saddle or a resting form over 0.1 eV lower, and 2 with one that much higher, by up to 23% of the barrier. Binding energies are less sure in proportion. The denser mesh moved 7 of them by 0.03 eV on average (9% of their size, and 0.06 eV at most), and the larger cells moved 10 by 0.04 eV (10%, and 0.14 eV at most).", "host": {"name": "hexagonal NbN", "structure": "WC type", "space_group": "P-6m2 (187)", "r²SCAN lattice constants, Å": [2.953, 2.953, 2.876], "r²SCAN bulk modulus, GPa": 332, "supercell": "128 sites, at least 11.5 Å from their images", "formation energy, eV per atom": {"r²SCAN": -1.33, "PBEsol": -1.33, "RPBE": -0.95, "optB86b-vdW": -1.34}, "r²SCAN mean Bader charges, e": {"Nb": 1.59, "N": -1.59}, "r²SCAN chemical potentials, in eV from the pure elements'": {"Nb-rich": {"Nb": 0.0, "N": -2.66}, "N-rich": {"Nb": -2.66, "N": 0.0}}}, "values": {"migration barrier, eV": {"r²SCAN": 3.26, "PBEsol": 3.3, "RPBE": 3.11, "optB86b-vdW": 3.24}, "vacancy's formation energy, eV": {"against pure Nb": {"r²SCAN": 3.69, "PBEsol": 3.69, "RPBE": 3.07, "optB86b-vdW": 3.71}, "Nb-rich": {"r²SCAN": 3.69, "PBEsol": 3.69, "RPBE": 3.07, "optB86b-vdW": 3.71}, "N-rich": {"r²SCAN": 1.03, "PBEsol": 1.03, "RPBE": 1.17, "optB86b-vdW": 1.04}}, "activation energy with equilibrium vacancies, eV": {"Nb-rich": {"r²SCAN": 6.84, "PBEsol": 6.86, "RPBE": 6.08, "optB86b-vdW": 6.83}, "N-rich": {"r²SCAN": 4.19, "PBEsol": 4.2, "RPBE": 4.17, "optB86b-vdW": 4.16}}, "binding energy of the lowest pair, eV": {"r²SCAN": 0.11, "PBEsol": 0.12, "RPBE": 0.11, "optB86b-vdW": 0.12}, "activation energy at a fixed concentration of vacancies, eV": {"r²SCAN": 3.15, "PBEsol": 3.18, "RPBE": 3.0, "optB86b-vdW": 3.12}, "r²SCAN binding energy of a pair 5.11 Å apart, partly with the quicker settings, eV": 0.0, "the path's highest hop that moves the guest": {"in which": "the guest moves 1.35 Å", "its top over the lowest pair, eV": {"r²SCAN": 2.22, "PBEsol": 2.03, "RPBE": 1.9, "optB86b-vdW": 2.01}}, "directions": "That barrier is for travel along [0 0 1] or any equivalent. A vacancy that goes further than 5.2 Å from the guest wasn't tried, and might open more directions at that barrier.", "migration barrier in all three dimensions (an upper bound), eV": {"r²SCAN": 4.03, "PBEsol": 4.03, "RPBE": 3.76, "optB86b-vdW": 3.92}, "agreement": "r²SCAN, PBEsol, RPBE and optB86b-vdW put the migration barrier from 3.11 to 3.30 eV, a spread of 6% of r²SCAN's value."}, "rates": {"about": "Each is log₁₀ of a rate in s⁻¹, as ν exp(−E/kT) with that functional's energy. ν is 4.5 THz, the frequency in a sine-shaped well of the limiting hop's r²SCAN height, length and mass. That leaves out the entropy and the number of equivalent hops, which can add two or more decades, and an error of 0.1 eV is 0.75 decades at 400 °C.", "one pair's passages over the highest saddle": {"100 °C": {"r²SCAN": -31.4, "PBEsol": -31.9, "RPBE": -29.4, "optB86b-vdW": -31.1}, "400 °C": {"r²SCAN": -11.8, "PBEsol": -12.0, "RPBE": -10.6, "optB86b-vdW": -11.6}, "800 °C": {"r²SCAN": -2.7, "PBEsol": -2.8, "RPBE": -2.0, "optB86b-vdW": -2.6}}}, "the lowest form, in r²SCAN": {"form": "The guest is on a site of Nb, 0.01 Å from its centre. Empty site: Nb (4.1 Å from the guest).", "guest's nearest atoms' distances, Å": {"N": [2.12, 2.18, 2.19, 2.19, 2.2, 2.2]}, "guest's Bader charge, e": 1.46, "guest's Bader volume, Å³": 12.4, "guest's moment, μB": 0.0, "relaxation volume, Å³": -6.3, "atoms around the guest (x y z from it, Å)": "N 1.37 -0.87 1.36; N 1.47 -0.82 -1.39; N -1.45 -0.83 -1.41; N -1.46 -0.82 1.42; N 0.01 1.69 -1.41; N 0.02 1.69 1.42; Nb 0.04 -0.01 2.88; Nb 0.01 0.01 -2.88; Nb 1.47 -2.53 0.00; Nb -1.47 -2.54 0.00; Nb -2.94 0.02 0.00; Nb 2.95 0.01 0.13; Nb -1.47 2.56 0.00; Nb 1.49 2.57 0.00"}, "the highest saddle, in r²SCAN": {"on a hop in which": "an atom of Nb moves 2.88 Å", "that atom's nearest atoms' distances, Å": {"N": [1.98, 1.99, 2.43, 2.47, 2.51, 2.53], "Nb": [2.51]}, "guest's nearest atoms' distances, Å": {"N": [2.12, 2.15, 2.2, 2.21, 2.22, 2.22]}, "guest's Bader charge, e": 1.51, "guest's Bader volume, Å³": 12.5, "guest's moment, μB": 0.04, "relaxation volume, Å³": -3.5, "atoms around the guest (x y z from it, Å)": "N 1.44 -0.90 1.25; N -1.49 -0.85 1.31; N -1.43 -0.82 -1.45; N 0.07 1.72 1.38; N 0.02 1.69 -1.44; N 1.48 -0.82 -1.44; Nb 0.02 0.01 -2.92; Nb -1.46 -2.53 -0.04; Nb -2.93 0.01 -0.03; Nb -1.44 2.56 -0.02; Nb 1.49 -2.56 -0.05; Nb 2.97 0.00 0.03; Nb 1.49 2.58 -0.03; Nb 1.43 0.28 2.86"}, "path": {"about": "Energies here are r²SCAN's with the quicker settings, over form A, which is the lowest with the final ones. These hops can be repeated without end, and each round advances the guest by 2.88 Å along [0 0 1] on average.", "forms": {"A": {"energy, eV": 0.0, "form": "The guest is on a site of Nb, 0.01 Å from its centre. Empty site: Nb (4.1 Å from the guest)."}, "B": {"energy, eV": 0.17, "form": "The guest is on a site of Nb, 0.09 Å from its centre. Empty site: Nb (2.8 Å from the guest)."}, "C": {"energy, eV": 1.5, "form": "The guest lies off the sites, 1.44 Å from the nearest. Empty sites: Nb (1.4 Å from the guest), Nb (1.4 Å from the guest)."}, "D": {"energy, eV": 1.92, "form": "The guest is on a site of Nb, 0.02 Å from its centre. Empty or shared sites: Nb (3.0 Å from the guest), Nb (4.1 Å from the guest). An atom of Nb (3.3 Å from the guest) lies off the sites, 1.97 Å from an atom of N."}, "E": {"energy, eV": 0.23, "form": "The guest is on a site of Nb, 0.01 Å from its centre. Empty site: Nb (2.9 Å from the guest)."}}, "hops": [{"from": "A", "to": "B", "in which": "an atom of Nb moves 2.88 Å", "top, eV": 3.23}, {"from": "B", "to": "C", "in which": "the guest moves 1.35 Å", "top, eV": 2.2}, {"from": "C", "to": "B", "in which": "the guest moves 1.35 Å", "top, eV": 2.2}, {"from": "B", "to": "A", "in which": "an atom of Nb moves 2.88 Å", "top, eV": 3.23}, {"from": "A", "to": "D", "in which": "an atom of Nb moves 1.3 Å", "top, eV": 1.98}, {"from": "D", "to": "E", "in which": "an atom of Nb moves 1.3 Å", "top, eV": 1.99}, {"from": "E", "to": "D", "in which": "an atom of Nb moves 1.3 Å", "top, eV": 1.99}, {"from": "D", "to": "A", "in which": "an atom of Nb moves 1.3 Å", "top, eV": 1.98}]}, "run_times": ["r²SCAN relaxation of the perfect supercell, in our DFT code (128 atoms): 78 s on 16 vCPUs (AMD EPYC).", "r²SCAN single points at the full cutoff, on the fine mesh with a search for lower electronic states, and on the coarse mesh, in our DFT code, 7 runs (127 to 128 atoms): 542 to 3,785 s each on 16 vCPUs (AMD EPYC).", "single points in PBEsol, RPBE, optB86b-vdW, in our DFT code, 4 runs (127 to 128 atoms): 111 to 4,695 s each on 8 vCPUs (AMD EPYC).", "relaxations of a reference crystal or molecule in each functional, in our DFT code, 8 runs (1 to 2 atoms): 7 to 19 s each on 8 vCPUs (AMD EPYC).", "a search for forms and paths with the learned potential PET-OMat-S 1.0, which only proposes structures (127 atoms): 543 s on 8 vCPUs (Intel Xeon).", "a stretch of the search for the lowest path, which is many r²SCAN relaxations and elastic bands, in our DFT code, 4 runs (127 atoms): 4 to 4,899 s each on 16 vCPUs (AMD EPYC).", "single points in HSE06, in our DFT code (127 atoms): 92 s on one H200.", "a search for single sites' forms with the learned potential PET-OMat-S 1.0, which only proposes structures, 2 runs (127 to 128 atoms): 63 to 329 s each on 4 vCPUs (AMD EPYC).", "r²SCAN relaxations of one site, in our DFT code, 2 runs (127 to 128 atoms): 106 to 199 s each on 8 vCPUs (AMD EPYC)."]}